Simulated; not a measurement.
{"formula": "CaCuMg14O16", "space_group": "Pmmm", "property": "lattice thermal conductivity", "of": {"temperature_K": 600}, "method": {"name": "the phonons' Boltzmann equation with three-phonon, four-phonon and isotope scattering but none by spins, and wave-like tunnelling between branches, on forces from r²SCAN", "program": "The DFT code, phono3py 4.13 and FourPhonon 1.3, with our own scripts for the force constants", "known_error": "In our test of r²SCAN near 300 K on 44 crystals that are bonded in three dimensions, it lay typically 13% above single crystals' measured values and 50% above polycrystals', and one in ten was off by a factor of 2. None of those was a metal or a magnet, or held hydrogen."}, "notes": ["Ca and Mg are ordered here on sites with like surroundings, over which a real sample may mix them at random. The conductivity is the ordered model's. Scattering by disorder is left out, so the disordered alloy's may be several times lower, above all where it mixes unlike masses.", "The conductivity is a mean over directions, for the perfect lattice as it is at 0 K, whether or not that survives to this temperature.", "The force constants were fitted to the forces in 22 randomly displaced supercells, with Born charges found by perturbation theory with PBEsol+U, on the crystal as relaxed in that, with a U of 7 eV on Cu.", "The forces are those of the antiferromagnetic state that was calculated, at 0 K. Heat that the spins carry is left out, and so is their scattering of phonons. That scattering would lower the lattice's part, above all where the spins are disordered. In our test at 300 K, MnF₂, MnO and MnTe, and NiO and Fe₂O₃ with a U, came out at 0.7 to 1.4 times their measured conductivities, but Cr₂O₃ at 3.4 times.", "The strongest bonds set the cubic forces' share, which says little of a loosely held atom.", "The carriers' medians are weighted by the heat that each mode carries, and that of the free path needn't be the product of the other two. These medians follow whichever modes still carry the heat, so more scattering can raise them.", "Branches are counted from the lowest at each wavevector.", "The phonons' mesh has 225 wavevectors, and a listed mode's share of the heat is that of all its equivalent wavevectors together. The modes nearest Γ also stand for the longer waves that the mesh misses, so their shares, and those of the lowest frequencies, depend on the mesh.", "Tunnelling between branches is in the conductivity, and is left out of the shares of the heat and of the medians.", "This cell is nearly made up of copies of a smaller one, whose branches it folds together, so tunnelling's share isn't settled. In our test, on structures that a learned potential relaxed and with its forces, practically pure MgO, Si and AlN in cells of 16 to 64 atoms got 11 to 25% less conductivity than in their own cells, and up to 22% of it counted as tunnelling, against under 1%.", "An element's sites are numbered in the order in which the structure lists them.", "The heat capacity and the diffusivity too are the vibrations' alone.", "Wavevectors q are in the reciprocal axes of the conventional cell.", "The remaining notes are on the crystal's structure and ground state.", "r²SCAN can choose the wrong magnetic order, or give one to a crystal that really has none."], "caution": "The crystal's structure or ground state is in some doubt; see the notes after the results.", "values": {"conductivity_W_per_m_K": 9.0, "conductivity_by_axis_W_per_m_K": {"a": 9.2, "b": 9.4, "c": 8.3}, "isotopically_pure_conductivity_W_per_m_K": 9.0, "conductivity_in_100_nm_grains_W_per_m_K": 5.4, "conductivity_by_axis_within_one_100_nm_grain_W_per_m_K": {"a": 5.7, "b": 5.9, "c": 4.8}, "frequency_below_which_heat_is_carried_in_100_nm_grains_cm-1": {"50%": 128, "90%": 368}, "percent_of_heat_by_the_lowest_three_branches_in_100_nm_grains": 58, "lattice_thermal_diffusivity_mm2_per_s": 2.2, "isochoric_heat_capacity_MJ_per_m3_K": 3.99, "heat_carriers": {"median_free_path_nm": 82, "median_speed_km_per_s": 5.7, "median_lifetime_ps": 15, "percent_of_heat_capacity_that_carries_half_the_heat": 0.13}, "frequency_below_which_heat_is_carried_cm-1": {"50%": 70, "90%": 269}, "percent_of_heat_by_frequency_cm-1": {"0 to 50": 29, "50 to 100": 29, "100 to 150": 20, "150 to 200": 6, "200 to 250": 4, "250 to 300": 3, "300 to 350": 2, "350 to 400": 2, "over 400": 4}, "percent_of_heat_by_branch": {"1": 24, "2": 44, "3": 10, "4": 3, "5": 2, "6": 1, "7 to 96": 16}, "modes_that_carry_the_most_heat": [{"branch": 1, "at": "q = (0, 1/5, 0)", "equivalent_wavevectors": 2, "frequency_cm-1": 48, "speed_km_per_s": 6.0, "lifetime_ps": 62, "percent_of_heat": 6.5}, {"branch": 2, "at": "q = (1/9, 0, 0)", "equivalent_wavevectors": 2, "frequency_cm-1": 53, "speed_km_per_s": 6.0, "lifetime_ps": 56, "percent_of_heat": 6.5}, {"branch": 1, "at": "q = (0, 0, 1/5)", "equivalent_wavevectors": 2, "frequency_cm-1": 45, "speed_km_per_s": 5.7, "lifetime_ps": 67, "percent_of_heat": 6.1}, {"branch": 2, "at": "q = (0, 0, 1/5)", "equivalent_wavevectors": 2, "frequency_cm-1": 46, "speed_km_per_s": 5.8, "lifetime_ps": 62, "percent_of_heat": 5.9}, {"branch": 2, "at": "q = (0, 1/5, 0)", "equivalent_wavevectors": 2, "frequency_cm-1": 50, "speed_km_per_s": 6.1, "lifetime_ps": 52, "percent_of_heat": 5.6}, {"branch": 1, "at": "q = (1/9, 0, 0)", "equivalent_wavevectors": 2, "frequency_cm-1": 50, "speed_km_per_s": 5.6, "lifetime_ps": 51, "percent_of_heat": 5.3}, {"branch": 2, "at": "q = (1/9, 0, 1/5)", "equivalent_wavevectors": 4, "frequency_cm-1": 70, "speed_km_per_s": 5.9, "lifetime_ps": 28, "percent_of_heat": 5.1}, {"branch": 2, "at": "q = (1/9, 1/5, 0)", "equivalent_wavevectors": 4, "frequency_cm-1": 70, "speed_km_per_s": 5.9, "lifetime_ps": 24, "percent_of_heat": 4.3}], "heat_capacity_weighted_anharmonic_linewidth_percent_of_frequency": 3.3, "that_linewidth_without_four_phonon_scattering_percent": 2.1, "cubic_forces_at_classical_thermal_displacements_percent_of_harmonic": 18, "four_phonon_percent_of_heat_carrying_phonons_scattering": 9, "tunnelling_percent_of_conductivity": null}, "structure": {"cell": {"a": 4.269, "b": 8.41, "c": 8.581}, "sites": [["Ca", "1a", 0, 0, 0], ["Cu", "1e", 0, 0.5, 0], ["Mg", "1c", 0, 0, 0.5], ["Mg", "1g", 0, 0.5, 0.5], ["Mg", "2o", 0.5, 0.2577, 0], ["Mg", "2p", 0.5, 0.251, 0.5], ["Mg", "2s", 0.5, 0, 0.2563], ["Mg", "2t", 0.5, 0.5, 0.2515], ["Mg", "4u", 0, 0.2552, 0.2553], ["O", "1b", 0.5, 0, 0], ["O", "1d", 0.5, 0, 0.5], ["O", "1f", 0.5, 0.5, 0], ["O", "1h", 0.5, 0.5, 0.5], ["O", "2m", 0, 0.2682, 0], ["O", "2n", 0, 0.2501, 0.5], ["O", "2q", 0, 0, 0.2625], ["O", "2r", 0, 0.5, 0.2631], ["O", "4v", 0.5, 0.2501, 0.249]], "relaxed_in": "r²SCAN", "starting_structure": "a calculated one from the Materials Project"}, "ground_state": {"method": "r²SCAN", "program": "dft", "energy_above_hull_meV_per_atom": 48, "magnetic_order": "antiferromagnetic"}, "notes_on_the_results": {"notes": ["The conductivity would be 11% higher without four-phonon scattering, and unchanged in the relaxation-time approximation.", "Our own correction for the longest sound waves, which phono3py's mesh samples poorly, gives 19% of the conductivity.", "The grains' walls are taken to scatter every phonon. The conductivity in grains includes 1.6 W/(m K) of tunnelling, which was calculated again with the walls' scattering added to the modes' widths. The values by axis within one grain include tunnelling.", "Tunnelling isn't calculated again for the mean values without four-phonon scattering and with one isotope of each element, but is held at 1.6 W/(m K).", "By the fitted force constants, the lowest optical mode at Γ is 162 cm⁻¹, moving the atoms mostly along a, with 67% of its kinetic energy on Cu, 19% on Mg and 14% on O; and the lowest mode of the waves that double the cell, at q = (1/2, 1/2, 0), is 94 cm⁻¹, with 81% of its kinetic energy on O (53% on O3 and 18% on O8) and 15% on Mg. A mode can be low because its atoms are heavy, so these shares needn't show which atom is held most loosely.", "A separate calculation of its harmonic spectrum, by frozen waves, found no imaginary mode at its own wavevectors.", "The remaining notes are on the crystal's structure and ground state.", "Learned potentials relaxed some other structures of this formula and put them higher, and DFT didn't calculate them, so one may still be lower.", "Without a U, the gap in r²SCAN of a compound with moments on an open d shell can be several times too narrow."]}, "run_times": {"this_property": ["Drawing of randomly displaced supercells: 7 s on 4 vCPUs (AMD EPYC).", "r²SCAN single point, 26 runs (spin-polarised): from 54 s (192 atoms, 4 k-points) to 11 min (320 atoms, 9 k-points) on 16 vCPUs (AMD EPYC), summing to 92 min.", "PBEsol+U single point, 3 runs (64 atoms, spin-polarised): from 18 s (3×3×3 k-mesh) to 31 s (81 k-points) on 16 vCPUs (AMD EPYC), summing to 69 s.", "PBEsol+U search for the lowest filling of the orbitals (64 atoms, 9 k-points, spin-polarised, light settings): 64 s on 4 vCPUs (Intel Xeon).", "PBEsol+U relaxation (64 atoms, 3×3×3 k-mesh, spin-polarised, 5 steps): 25 s on 16 vCPUs (AMD EPYC).", "PBEsol+U single point with band energies, 2 runs (64 atoms, 81 k-points, spin-polarised): 41 s (bands at 11 k-points) and 64 s (bands at 34 k-points) on 16 vCPUs (AMD EPYC).", "PBEsol+U DFPT permittivity and Born charges with their ground state (64 atoms, 32 k-points, further k-points of its own for the field's response, spin-polarised): 2.6 min on 16 vCPUs (AMD EPYC).", "phono3py and FourPhonon, phonon Boltzmann transport with three-phonon scattering and randomly sampled four-phonon processes, after a fit of force constants to given forces (32 atoms, 225 three-phonon q-points): 6.2 min on 16 vCPUs (Intel Xeon).", "Together these used 28 vCPU-hours."]}}